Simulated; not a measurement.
{"formula": "InGaHfF6", "space_group": "C2", "property": "surface energy and band edges", "of": {"face": "(1 3 -1)", "terminations": ["F, with F at 1.72 Å beneath it as cut", "F, with In at 0.88 Å and F at 1.58 Å beneath it as cut"]}, "method": {"name": "r²SCAN on a slab", "program": "dft"}, "notes": ["The cut isn't flat, but goes round some atoms.", "The cut breaks 4.6 In–F (2.63 to 2.70 Å) and 1.5 Ga–F (2.23 Å) bonds per nm², besides 1.5 Ga–F (2.62 Å) contacts, for the two new faces together.", "The slab's two sides differ, so its energy and stress are their means, and any pair of numbers is in the order of the terminations.", "The slab is bare and stoichiometric. A learned potential (PET-OMat) chose its cut and starting positions, from which r²SCAN relaxed it, with its middle held.", "The values leave out spin–orbit coupling.", "The remaining notes are on the crystal's structure and ground state.", "The gap of a halide in r²SCAN is typically 25 to 35% too narrow, by our tests."], "caution": "Some of these results are doubtful; see the notes after them.", "values": {"mean_surface_energy_J_per_m2": null, "ionisation_energy_eV": null, "electron_affinity_eV": null}, "structure": {"cell": {"a": 6.009, "b": 11.808, "c": 5.027, "beta": 87.19}, "sites": [["In", "2a", 0, 0, 0], ["Ga", "2b", 0, 0.348, 0.5], ["Hf", "2b", 0, 0.6941, 0.5], ["F", "4c", 0.1229, 0.5785, 0.2514], ["F", "4c", 0.1261, 0.8201, 0.2625], ["F", "4c", 0.2034, 0.2063, 0.3262]], "relaxed_in": "r²SCAN", "starting_structure": "a calculated one from the Alexandria database", "slab": {"atoms": 45, "thickness_A": 13.6, "surface_cell": {"a": 8.02, "b": 8.23, "gamma": 96.9}}}, "ground_state": {"method": "r²SCAN", "program": "dft", "energy_above_hull_meV_per_atom": 167, "magnetic_order": "none"}, "notes_on_the_results": {"notes": ["More than 3.5 Å below the face, neighbouring atoms move 1.5 Å against each other as the slab relaxes, so it may no longer be a piece of this crystal. So its figures are unreliable, and none is given as a value.", "The remaining notes are on the crystal's structure and ground state.", "The crystal's relaxation moved far from the starting structure."], "on_the_method": {"known_error": "None applies, since it gives no value."}}, "run_times": {"this_property": ["The learned potential PET-OMat, first guess at the structure, which DFT may not use (9 atoms): 10 s on 4 vCPUs (AMD EPYC).", "The learned potential PET-OMat, screening and relaxations of candidate slabs, 6 runs (at most 128 atoms): from 83 s (1 face) to 8.0 min (14 faces) on 16 vCPUs, summing to 21 min.", "r²SCAN single point, 16 runs: from 16 s (45 atoms, 9 k-points, cell with vacuum) to 13 min (90 atoms, 35 k-points, cell with vacuum) on 16 vCPUs, summing to 27 min.", "r²SCAN single point, 7 runs: from 14 s (9 atoms, 64 k-points) to 43 s (18 atoms, 42 k-points) on 4 vCPUs, summing to 2.5 min.", "r²SCAN relaxation in a fixed cell, 4 runs (cell with vacuum): from 31 s (45 atoms, 4 k-points, 10 steps) to 2.8 min (63 atoms, 4 k-points, 37 steps) on 16 vCPUs, summing to 5.5 min.", "r²SCAN single point with band energies (63 atoms, 9 k-points, bands at 20 k-points, cell with vacuum): 3.1 min on 16 vCPUs (Intel Xeon).", "r²SCAN single point with band energies, 2 runs (9 atoms, bands at 1 k-point): 8 s (36 k-points) and 9 s (45 k-points) on 4 vCPUs (AMD EPYC).", "HSE06 single point with band energies (9 atoms, 36 k-points, bands at 3 k-points): 12 s on 16 vCPUs (AMD EPYC).", "Together these used 15 vCPU-hours.", "These runs were for 9 cuts of its faces together."]}}